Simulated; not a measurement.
{"formula": "VPd2Au2", "space_group": "I4/mmm", "property": "orbital make-up of the electronic states", "method": {"name": "r²SCAN, with Löwdin's projections of the states", "program": "our DFT code", "known_error": "In our tests on 61 crystals, our DFT code and VASP agreed within 0.05 eV on a centre and 1 point on a share nine times in ten, but another choice of orbitals often changes a share by 10 to 60% of itself, and typically moves a centre by 0.1 eV, or by 0.3 for an early metal's d and 0.7 for a metal's p."}, "notes": ["Our DFT code projects the states on free atoms' orbitals, made orthogonal by Löwdin's method, and our own script averages over energy, so counts and shares are approximate.", "A shell's centre is the mean energy of the middle 80% of its filled states, over all its element's atoms, and its marks are the means around their 10% and 90% points. Its count includes its share of the bonds, so a formally empty shell has one too.", "Energies are from the Fermi level, and states are counted down to −12 eV, or −17 for V 3d. A shell may have gaps between its marks, so its centre is a mean and needn't be a level. Weight in a distant band can pull a mark far out, and the centre too.", "Densities of states are of both spins, and are converged to about 5%, except beside narrow peaks and in dips. Those at the Fermi level are averaged over about 0.1 eV, so beside a steep edge they take in its tail.", "The rest of the states lies in shells that aren't named, such as most elements' outer s, or in no orbital, as between the atoms. Most metals' empty p shells aren't projected on, so their neighbours' counts and shares take in part of that weight.", "These states are calculated without spin–orbit coupling, which would split Au 5d.", "The remaining notes are on the crystal's structure and ground state.", "r²SCAN can give a metal moments that are too large, or that the real one lacks, and can choose the wrong order."], "caution": "The crystal's structure or ground state is in some doubt; see the notes after the results.", "structure": {"cell": {"a": 2.813, "c": 19.96}, "sites": [["V", "2a", 0, 0, 0], ["Pd", "4e", 0, 0, 0.4101], ["Au", "4e", 0, 0, 0.1954]], "relaxed_in": "r²SCAN", "starting_structure": "a calculated one from the Alexandria database"}, "values": {"filled_shells": {"V 3d": {"electrons_per_atom": 3.7, "centre_eV": -1.75, "lower_mark_eV": -4.3, "upper_mark_eV": -0.2}, "Pd 4d": {"electrons_per_atom": 9.3, "centre_eV": -3.11, "lower_mark_eV": -5.0, "upper_mark_eV": -1.4}, "Au 5d": {"electrons_per_atom": 9.7, "centre_eV": -4.25, "lower_mark_eV": -6.2, "upper_mark_eV": -2.1}}, "states_at_the_fermi_level_per_eV_per_atom": 0.71, "mean_states_per_eV_per_atom_in_ranges_from_the_fermi_level": {"−1.5 to 0 eV": 0.73, "−0.3 to 0 eV": 0.78, "0 to 0.3 eV": 0.57, "0 to 1.5 eV": 0.56}, "shares_at_the_fermi_level_percent": {"V 3d": 45, "Pd 4d": 26, "Au 5d": 7, "the rest": 22}, "states_at_the_fermi_level_per_eV_per_atom_of_its_element": {"V 3d": 1.62, "Pd 4d": 0.46, "Au 5d": 0.12}}, "ground_state": {"method": "r²SCAN", "program": "our DFT code", "energy_above_hull_meV_per_atom": 27, "magnetic_order": "antiferromagnetic"}, "notes_on_the_results": {"notes": ["Within 1.5 eV of the Fermi level the density of states, per eV and atom and averaged over about 0.1 eV, is highest (1.05) at the lower end of that range. Within 1.5 eV of the Fermi level it is lowest (0.41) at +0.70 eV.", "The remaining notes are on the crystal's structure and ground state.", "In its magnetic order, a distortion strains the crystal by up to 0.6% and shifts atoms by up to 0.01 Å, which is averaged out in the structure that is given."]}, "run_times": {"this_property": ["Our DFT code, r²SCAN single point with density of states (10 atoms, 1,183 k-points, 6,348-point k-mesh for the density of states, spin-polarised): 6.8 min on 16 vCPUs (AMD EPYC)."]}}